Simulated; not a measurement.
{"formula": "LaY3", "space_group": "P-6m2", "property": "relaxed structure and formation energy", "method": {"name": "r²SCAN", "program": "dft", "known_error": "On alloys and other crystals with few anions or none in our tests, it missed measured formation enthalpies by 0.05 eV per atom and volumes by 1.5% on average. Its competing phases and elements may have used any of our builds. Put on one zero, their energies agreed within 0.13 meV per atom in nine of ten, but about one magnetic run in fifty ended in another state."}, "notes": ["A learned potential took the relaxation's first steps, and DFT finished it. No distortion of lower symmetry was looked for, except any that an order of spins or orbitals brings, so the crystal may be unstable against one.", "The hull is built from a list of measured and predicted phases of these elements, in the same method. Most of those were relaxed by a learned potential and then loosely by DFT, which in a few left the potential's cell as it was.", "In our tests the cohesive energies of 22 transition metals missed by 0.4 eV per atom on average, and a compound carries its elements' errors in proportion.", "The states at the Fermi level are averaged over about 0.1 eV.", "A label such as Y1 counts that element's sites, in the structure's order.", "The formation energy is relative to double hcp La and hcp Y (ferromagnetic in r²SCAN, unlike the real metal; the moments lower that metal by about 40 meV per Y atom).", "r²SCAN can give a metal moments that are too large, or that the real one lacks, and can choose the wrong order."], "caution": "Some of these results are doubtful; see the notes after them.", "values": {"formation_energy_eV_per_atom": 0.029, "energy_above_hull_meV_per_atom": 29, "cohesive_energy_eV_per_atom": 4.04, "band_gap_eV": 0.0, "states_at_fermi_level_per_eV_per_atom": 1.21, "unenhanced_sommerfeld_coefficient_mJ_per_K2_per_mol_of_atoms": 2.85, "density_g_per_cm3": 4.83, "volume_Å3_per_atom": 34.89, "magnetic_order": "ferrimagnetic", "kind_of_order_is_decided_in_this_method": false, "net_moment_μB_per_formula_unit": 0.4, "dimensions_of_bonding": 3, "is_polar": false, "nearest_neighbours_Å": {"Y–Y": 3.57, "La–La": 3.69}, "neighbours": {"La": "6 La at 3.69 Å and 6 Y at 3.72 Å [anticuboctahedron]", "Y1": "12 Y (6 at 3.57 and 6 at 3.69 Å) [anticuboctahedron]", "Y2": "9 Y (3 at 3.57 and 6 at 3.69 Å) and 3 La at 3.72 Å [anticuboctahedron]"}, "lowest_mixture_of_other_formulas": [{"formula": "Y", "share_of_atoms": 0.75}, {"formula": "La", "share_of_atoms": 0.25}], "energy_above_that_mixture_meV_per_atom": 29}, "structure": {"cell": {"a": 3.692, "c": 11.824}, "sites": [["La", "1a", 0, 0, 0], ["Y", "1b", 0, 0, 0.5], ["Y", "2h", "1/3", "2/3", 0.2576]], "relaxed_in": "r²SCAN", "before_relaxation": {"source": "a calculated one from the Alexandria database", "space_group": "P-6m2", "cell": {"a": 3.677, "c": 11.577}, "sites": [["La", "1a", 0, 0, 0], ["Y", "1b", 0, 0, 0.5], ["Y", "2h", "1/3", "2/3", 0.2569]]}}, "notes_on_the_results": {"notes": ["Another structure of this formula, one built by analogy with a form of LaTb₃, in space group P6_3/mmc, lies 3 meV per atom below the crystal, which counts as a tie, and has nearly the same volume.", "The magnetic order is undecided, since the lowest states are too close to rank with confidence.", "In its magnetic order, a distortion shifts atoms by up to 0.02 Å, which is averaged out in the structure that is given."]}, "run_times": {"relaxation_and_ground_state": ["The learned potential PET-MAD, first guess at the structure, which DFT may not use (4 atoms): 17 s on 4 vCPUs (AMD EPYC).", "r²SCAN single point, 14 runs: from 8 s (4 atoms, 300 k-points, light settings) to 1.9 min (8 atoms, 150 k-points, spin-polarised, light settings) on 4 vCPUs (Intel Xeon), summing to 10 min.", "r²SCAN single point, 3 runs (spin-polarised): from 34 s to 62 s (both of those: 8 atoms, 972 k-points) on 16 vCPUs (Intel Xeon), summing to 2.5 min.", "r²SCAN relaxation (4 atoms, 400 k-points, spin-polarised, 7 steps): 2.5 min on 4 vCPUs (Intel Xeon).", "r²SCAN relaxation, 4 runs (spin-polarised): from 30 s (8 atoms, 200 k-points, 4 steps) to 2.2 min (4 atoms, 1,944 k-points, 5 steps) on 16 vCPUs (Intel Xeon), summing to 4.7 min.", "r²SCAN single point with band energies (4 atoms, 1,944 k-points, bands at 182 k-points, spin-polarised): 62 s on 16 vCPUs (Intel Xeon).", "Together these used 3.1 vCPU-hours."]}}